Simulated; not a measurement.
{"formula": "PbC4N6", "space_group": "Pnma", "property": "electric field gradients and quadrupole couplings", "method": {"name": "r²SCAN", "program": "dft", "known_error": "In our tests on 74 crystals, 83 quadrupole couplings of various elements lay typically 10% from the measured ones, and within 25% four times in five, though small ones can be far off."}, "notes": ["The gradients are for atoms at rest. Vzz is the tensor's principal value of largest size. A coupling is the size of eQVzz/h, for the isotope's tabulated quadrupole moment Q (Stone, IAEA, INDC(NDS)-0833, 2021). A site's number counts its element's sites in the structure's order.", "Spin–orbit coupling is left out, which can move the gradients at and beside Pb. In our tests it moved some heavy elements' by next to nothing, and Bi's in Bi₂Se₃ by over half.", "We haven't compared a gradient at Pb with measurement, so the known error doesn't cover it.", "The remaining notes are on the crystal's structure and ground state.", "The gap in r²SCAN is typically 20 to 30% too narrow, by our tests.", "With spin–orbit coupling a gap in r²SCAN is usually too narrow, so it needn't be nearer the real one than the gap without."], "structure": {"cell": {"a": 13.624, "b": 3.956, "c": 12.115}, "sites": [["Pb", "4c", 0.2166, 0.25, 0.1183], ["C", "4c", 0.0165, 0.25, 0.887], ["C", "4c", 0.1543, 0.25, 0.4278], ["C", "4c", 0.1731, 0.25, 0.819], ["C", "4c", 0.4966, 0.25, 0.1381], ["N", "4c", 0.0912, 0.25, 0.3499], ["N", "4c", 0.1108, 0.25, 0.8981], ["N", "4c", 0.2199, 0.25, 0.491], ["N", "4c", 0.238, 0.25, 0.7551], ["N", "4c", 0.411, 0.25, 0.1382], ["N", "4c", 0.4306, 0.25, 0.6118]], "relaxed_in": "r²SCAN", "starting_structure": "a measured one from the Crystallography Open Database"}, "values": {"sites": {"Pb": {"Vzz_1e21_V_per_m2": -6.67, "asymmetry": 0.26}, "C1": {"Vzz_1e21_V_per_m2": -2.69, "asymmetry": 0.03}, "C2": {"Vzz_1e21_V_per_m2": -3.03, "asymmetry": 0.02}, "C3": {"Vzz_1e21_V_per_m2": -2.99, "asymmetry": 0.02}, "C4": {"Vzz_1e21_V_per_m2": -2.5, "asymmetry": 0.23}, "N1": {"Vzz_1e21_V_per_m2": 7.84, "asymmetry": 0.35, "Vzz_axis": "at 28° to its shortest bond (to C)", "isotope": "14N", "quadrupole_coupling_size_MHz": 3.87, "highest_NQR_line_MHz": 3.25}, "N2": {"Vzz_1e21_V_per_m2": 7.74, "asymmetry": 0.35, "Vzz_axis": "at 28° to its shortest bond (to C)", "isotope": "14N", "quadrupole_coupling_size_MHz": 3.83, "highest_NQR_line_MHz": 3.21}, "N3": {"Vzz_1e21_V_per_m2": -2.4, "asymmetry": 0.58, "Vzz_axis": "towards a neighbouring C", "isotope": "14N", "quadrupole_coupling_size_MHz": 1.19, "highest_NQR_line_MHz": 1.06}, "N4": {"Vzz_1e21_V_per_m2": -2.8, "asymmetry": 0.45, "Vzz_axis": "towards a neighbouring C", "isotope": "14N", "quadrupole_coupling_size_MHz": 1.39, "highest_NQR_line_MHz": 1.19}, "N5": {"Vzz_1e21_V_per_m2": -3.48, "asymmetry": 0.61, "Vzz_axis": "along a (towards a neighbouring C)", "isotope": "14N", "quadrupole_coupling_size_MHz": 1.72, "highest_NQR_line_MHz": 1.55}, "N6": {"Vzz_1e21_V_per_m2": -3.61, "asymmetry": 0.45, "Vzz_axis": "along a (towards a neighbouring C)", "isotope": "14N", "quadrupole_coupling_size_MHz": 1.78, "highest_NQR_line_MHz": 1.54}}}, "ground_state": {"method": "r²SCAN", "program": "dft", "energy_above_hull_meV_per_atom": 301, "magnetic_order": "none"}, "notes_on_the_results": {"notes": ["By Löwdin's projections, N1's p orbital along the axis of Vzz holds 1.13 electrons, and the two across it 1.47 each on average; N2's p orbital along the axis of Vzz holds 1.13 electrons, and the two across it 1.47 each on average; N6's p orbital along the axis of Vzz holds 1.41 electrons, and the two across it 1.23 each on average. These counts move charge from anions to cations, so they compare only between sites with like neighbours, and to about 0.03 electron. In our tests such counts followed large changes of a gradient, but not always those of about 10%."]}, "run_times": {"this_property": ["r²SCAN single point with electric field gradients (44 atoms, 56 k-points): 8 s on 16 vCPUs (AMD EPYC).", "r²SCAN single point (44 atoms, 56 k-points): 22 s on 16 vCPUs (Intel Xeon).", "Together these used 8.0 vCPU-minutes."]}}